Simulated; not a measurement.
{"material": "amorphous Ta₆₈Nb₁₈Al₁₄ oxide", "nominal_atomic_percent": {"Al": 4.17, "Nb": 5.36, "O": 70.24, "Ta": 20.24}, "how_its_cells_were_made": "The learned potential PET-MAD-S 1.6 cooled 6 melts of about 101 atoms (starting temperature 4000 to 4400 K) at 89 to 97 K/ps, with its pressure corrected to DFT's, to 45% of their starting temperature, and then to 300 K in a few ps. VASP, in r²SCAN+rVV10 without spin, then relaxed each glass's atoms and volume at 0 K. Springs kept the hot anions from pairing. So fast a quench leaves more disorder than a real glass has, and the composition may really crystallise or unmix.", "cell": "Number 3 of 6. One cell's values scatter about the glass's.", "atoms_in_the_cell": {"Al": 5, "Nb": 5, "O": 70, "Ta": 20}, "structure": {"method": "A learned potential's quench, last relaxed in r²SCAN+rVV10 by our DFT code.", "cubic_cell_side_angstrom": 10.968, "positions_angstrom": {"Al": [[7.77, 0.8, 4.97], [8.09, 7.38, 1.34], [7.15, 1.49, 7.62], [0.55, 5.81, 10.18], [9.5, 5.69, 6.74]], "Nb": [[0.73, 0.72, 0.24], [6.72, 2.43, 2.62], [8.6, 7.52, 9.44], [2.22, 10.8, 5.7], [9.44, 3.11, 9.25]], "O": [[10.39, 6.91, 9.36], [8.92, 9.03, 8.24], [3.91, 1.49, 2.3], [0.33, 8.43, 2.46], [1.57, 1.54, 6.28], [1.93, 2.08, 1.06], [8.23, 3.39, 10.66], [8.27, 2.54, 3.99], [8.06, 1.4, 1.29], [10.4, 3.05, 5.39], [3.35, 0.73, 4.59], [6.14, 4.81, 6.37], [1.92, 8.2, 7.98], [3.19, 6.36, 4.0], [5.67, 3.17, 3.95], [10.88, 10.52, 9.52], [10.84, 6.85, 6.58], [4.08, 2.25, 10.06], [1.37, 4.66, 6.15], [3.22, 4.41, 10.78], [9.04, 5.84, 5.04], [7.3, 9.95, 5.13], [8.66, 8.61, 0.06], [9.53, 0.5, 4.27], [0.1, 1.06, 2.44], [8.55, 0.53, 9.45], [5.48, 7.53, 6.62], [3.55, 3.91, 5.18], [3.56, 8.13, 1.3], [9.52, 6.31, 1.98], [10.5, 1.92, 10.61], [1.24, 6.54, 0.63], [2.13, 0.52, 9.81], [10.19, 4.35, 7.78], [7.99, 7.71, 3.13], [1.93, 10.49, 1.68], [8.2, 6.13, 10.93], [4.27, 10.06, 10.17], [3.11, 10.71, 7.65], [6.74, 0.67, 3.45], [1.54, 8.95, 10.42], [0.44, 10.26, 7.12], [10.45, 4.47, 10.48], [9.98, 8.75, 4.41], [10.32, 10.41, 0.93], [5.52, 8.06, 4.07], [8.46, 0.59, 6.74], [3.09, 4.25, 2.46], [6.6, 7.49, 9.19], [5.9, 0.6, 8.45], [1.83, 5.56, 8.94], [4.77, 5.31, 8.65], [10.15, 3.63, 2.25], [1.08, 10.62, 4.21], [6.45, 1.78, 6.0], [8.47, 9.96, 2.36], [0.58, 5.81, 3.81], [5.58, 3.01, 1.14], [1.87, 3.14, 8.42], [3.04, 9.02, 5.4], [1.42, 2.74, 3.73], [10.44, 1.8, 8.02], [7.58, 4.18, 2.15], [5.29, 9.95, 2.38], [7.91, 2.95, 8.19], [4.43, 2.79, 7.58], [8.15, 6.18, 7.78], [6.63, 10.3, 0.14], [6.35, 7.77, 1.12], [3.23, 6.42, 6.54]], "Ta": [[8.38, 10.84, 0.35], [10.15, 2.39, 3.66], [4.11, 7.53, 5.16], [6.85, 9.35, 3.5], [6.15, 6.3, 7.79], [3.48, 3.89, 8.99], [10.32, 10.12, 3.02], [9.66, 10.75, 7.98], [1.71, 8.24, 1.13], [3.72, 3.08, 1.13], [0.61, 3.01, 6.92], [5.17, 9.11, 0.78], [9.91, 6.92, 3.81], [2.17, 4.69, 4.08], [1.56, 9.88, 8.73], [8.98, 4.57, 1.02], [2.19, 1.04, 2.91], [5.22, 3.32, 5.84], [4.19, 0.58, 9.09], [1.55, 6.45, 7.3]]}}, "density": {"method": "The volume that VASP's r²SCAN+rVV10 gave after the learned potential's quench.", "known_error": "It was 4% from the measured density (root mean square) in 45 oxide glasses and dense films.", "g_per_cm3": 6.72}, "thermal_conductivity": {"method": "Calculated by the harmonic theory of Allen and Feldman, in r²SCAN+rVV10 without spin, by our plane-wave PAW DFT code. That relaxed the cell's atoms again at its volume, to 0.003 eV/Å, and found its force constants by perturbation theory, at 500 eV and Γ. They were interpolated to 4×4×4 wavevectors, with the long-ranged forces of the Born charges. A mode's diffusivity sums its couplings to the others by the heat flux, and we gave that sum's delta function a Gaussian's standard deviation of 1.2 meV, which is four spacings of the lower half of the modes. The modes have Bose–Einstein statistics, and the structure is frozen at every temperature. Anharmonicity, the long free paths of sound waves, any electrons' heat and a film's interfaces are left out.", "known_error": "It usually reads low, and it failed its check on films. For about 55 bulk oxide glasses at room temperature, it gave a median 0.8 of the measured value, and 0.65 to 1.1 for eight in ten. About a quarter of those were measured as diffusivities, which we multiplied by our own heat capacities. For 19 oxide and nitride films the median was 0.8 too, but that range was 0.5 to 1.6, and it predicted the changes between one laboratory's films no better than assuming none. In–Zn and In–Ga–Zn oxides read 0.45 to 0.75, and no oxide of Hf or Zr could be checked. Other temperatures are nearly unchecked, and the cold values can be much lower still, as Si₃N₄'s was at 100 K.", "at_300_k_w_per_m_k": 0.753, "along_x_y_and_z_at_300_k_w_per_m_k": [0.735, 0.767, 0.758], "by_temperature_w_per_m_k": {"100 K": 0.367, "150 K": 0.509, "200 K": 0.615, "250 K": 0.694, "300 K": 0.753, "400 K": 0.831, "500 K": 0.877, "600 K": 0.905}}, "dielectric_response": {"method": "Perturbation theory in r²SCAN+rVV10 by our DFT code, on a shifted 2×2×2 mesh, with the ions' part from the harmonic modes at Γ. One soft mode can dominate that part in a cell.", "known_error": "These weren't themselves checked against measurements. In 356 oxide cells both constants were a median 2% above those of a method in VASP, whose static constant erred by about 25% against measured oxides. That one was 1.6 to 1.8 times too high for five of nine films with much La or Zr, and only 0.4 to 0.6 of the four highest measured constants, those of Nb₂O₅, SrTa₂O₆, LaLuO₃ and a bismuth borate.", "electronic_dielectric_constant": 4.33, "static_dielectric_constant": 22.1, "mean_born_charges_e": {"Al": 3.3, "Nb": 6.38, "O": -2.45, "Ta": 6.15}}, "run_times": ["r²SCAN+rVV10 relaxation, perturbation theory with a field and Allen–Feldman sums in our DFT code (100 atoms): 506 s on 16 vCPUs (AMD EPYC)."]}